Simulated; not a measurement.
{"formula": "CdGa2SnAs4", "space_group": "I-42m", "property": "Seebeck coefficient against doping and temperature", "of": {"carriers": "holes"}, "method": {"name": "Boltzmann equation at a constant relaxation time, on HSE06's bands with spin–orbit coupling, as our own script fitted them to its levels and r²SCAN's", "program": "The DFT code and BoltzTraP2 26.3.1", "known_error": "In our tests on 16 doped crystals with gaps under 1 eV in r²SCAN, it missed 66 measured coefficients by 20 μV/K in the median, and nine in ten by under 70."}, "notes": ["BoltzTraP2 interpolated the bands from 129 k-points that symmetry leaves distinct, and misses further points near the edges by about 1 meV.", "The undoped values hang on the gap, and the coefficient above all on the assumption that electrons and holes have the same relaxation time. At 300 and 600 K they hold only for a perfect crystal, since a real one's defects can outnumber so few carriers. At 300 K the coefficient can be tens of μV/K off, since the sums count no state over 18 kT from the Fermi level.", "Each mass is that of one parabolic band with as many holes and the same conductivity or Seebeck coefficient. Those are of the holes alone, and count the undoped crystal's own among them.", "The values without an axis are for grains of all orientations side by side.", "While one sign of carrier conducts, the coefficient depends on how the relaxation time changes with energy, and not on its length. The second set of values has scattering in proportion to the density of states, which in doped crystals missed measurements by more, nearly always falling short, and sometimes had the wrong sign.", "Doping only moves the Fermi level in the static crystal's bands, which is crude at 10²¹ per cm³. Phonon drag and polarons are left out, and whether the crystal can be so doped or so heated isn't calculated.", "The remaining notes are on the crystal's structure and ground state.", "The ground state's two gaps alone don't show whether spin–orbit coupling has inverted the bands.", "With spin–orbit coupling a gap in r²SCAN+rVV10 is usually too narrow, unless the bands are inverted, so it needn't be nearer the real one than the gap without."], "caution": "Some of these results are doubtful; see the notes after them.", "structure": {"cell": {"a": 5.852, "c": 11.732}, "sites": [["Cd", "2a", 0, 0, 0], ["Ga", "4d", 0, 0.5, 0.25], ["Sn", "2b", 0, 0, 0.5], ["As", "8i", 0.2502, 0.2502, 0.1346]], "relaxed_in": "r²SCAN+rVV10", "starting_structure": "a calculated one from the Alexandria database"}, "values": {"net_doping_per_cm3": [1e+18, 1e+19, 1e+20, 1e+21], "seebeck_coefficient_microvolt_per_K": {"300 K": [378, 216, 99, 39], "600 K": [531, 343, 178, 75], "900 K": [312, 417, 240, 106]}, "seebeck_coefficient_with_scattering_by_density_of_states_microvolt_per_K": {"300 K": [223, 81, 45, 18], "600 K": [321, 202, 88, 34], "900 K": [-374, 158, 133, 49]}, "seebeck_coefficient_by_axis_microvolt_per_K": {"a": {"300 K": [367, 210, 98, 40], "600 K": [526, 338, 177, 77], "900 K": [309, 415, 239, 108]}, "c": {"300 K": [410, 233, 101, 37], "600 K": [544, 352, 183, 72], "900 K": [319, 423, 243, 103]}}, "conductivity_over_relaxation_time_1e18_per_ohm_m_s": {"300 K": [0.079, 0.69, 5.8, 51], "600 K": [0.062, 0.61, 5.6, 50], "900 K": [0.082, 0.57, 5.4, 50]}, "conductivity_over_relaxation_time_by_axis_1e18_per_ohm_m_s": {"a": {"300 K": [0.089, 0.75, 6.1, 52], "600 K": [0.066, 0.64, 5.9, 52], "900 K": [0.085, 0.59, 5.6, 51]}, "c": {"300 K": [0.059, 0.57, 5.3, 49], "600 K": [0.054, 0.54, 5.2, 48], "900 K": [0.074, 0.52, 5.0, 46]}}, "undoped_seebeck_coefficient_microvolt_per_K": {"300 K": -759, "600 K": -384, "900 K": -247}, "undoped_seebeck_coefficient_with_scattering_by_density_of_states_microvolt_per_K": {"300 K": -966, "600 K": -476, "900 K": -306}, "undoped_seebeck_coefficient_by_axis_microvolt_per_K": {"a": {"300 K": -740, "600 K": -383, "900 K": -248}, "c": {"300 K": -807, "600 K": -387, "900 K": -246}}, "undoped_conductivity_over_relaxation_time_1e18_per_ohm_m_s": {"300 K": 9.2e-06, "600 K": 0.0085, "900 K": 0.11}, "undoped_conductivity_over_relaxation_time_by_axis_1e18_per_ohm_m_s": {"a": {"300 K": 9.8e-06, "600 K": 0.009, "900 K": 0.11}, "c": {"300 K": 7.9e-06, "600 K": 0.0076, "900 K": 0.097}}, "undoped_carriers_of_each_sign_per_cm3": {"300 K": 14000000000000.0, "600 K": 1.6e+16, "900 K": 2.3e+17}, "fermi_level_below_the_valence_band_top_eV": {"300 K": [-0.03, 0.04, 0.14, 0.41], "600 K": [-0.16, -0.03, 0.12, 0.4], "900 K": [-0.31, -0.13, 0.07, 0.38]}, "conductivity_mass_in_electron_masses": {"300 K": [0.36, 0.41, 0.48, 0.56], "600 K": [0.46, 0.46, 0.5, 0.56], "900 K": [0.5, 0.5, 0.52, 0.57]}, "seebeck_mass_in_electron_masses": {"300 K": [0.41, 0.51, 0.76, 1.3], "600 K": [0.69, 0.71, 0.86, 1.3], "900 K": [0.88, 0.89, 0.97, 1.3]}, "highest_power_factor_over_relaxation_time_1e10_W_per_m_K2_s": {"300 K": 7.8, "600 K": 28, "900 K": 56}, "doping_at_that_power_factor_per_cm3": {"300 K": 1e+21, "600 K": 1e+21, "900 K": 1e+21}, "seebeck_coefficient_at_that_power_factor_microvolt_per_K": {"300 K": 39, "600 K": 75, "900 K": 106}, "with_a_coefficient_of_at_least_100_microvolt_per_K": {"highest_power_factor_over_relaxation_time_1e10_W_per_m_K2_s": {"300 K": 5.7, "600 K": 26}, "doping_at_that_power_factor_per_cm3": {"300 K": 1e+20, "600 K": 5e+20}, "seebeck_coefficient_at_that_power_factor_microvolt_per_K": {"300 K": 100, "600 K": 101}}, "gap_of_these_bands_eV": 0.57}, "ground_state": {"method": "r²SCAN+rVV10", "program": "dft", "energy_above_hull_meV_per_atom": 24, "magnetic_order": "none"}, "notes_on_the_results": {"notes": ["The bands are r²SCAN's, corrected by a fit to HSE06's own levels at 37 k-points. Near the edges the fit misses a point that is left out of it by about 4 meV, on average.", "The bands have a gap of 0.57 eV, against a gap of 0.19 eV in r²SCAN with spin–orbit coupling. HSE06 was made self-consistent on a thin k-mesh, which can widen a narrow gap by about 0.05 eV.", "Within 0.3 eV of their top, the valence bands have maxima at Γ (one valley) and at Γ (one valley, 0.09 eV lower).", "The undoped crystal's own electrons and holes change the coefficient by 10 μV/K or more up to 10¹⁸ per cm³ at 900 K, and the second set's often at heavier doping and lower temperature too. Those values hang on the gap, and on giving electrons and holes the same relaxation time.", "The highest power factor is sought among the dopings of 10¹⁷ to 10²¹ per cm³ that give the coefficient the carriers' own sign, and leave the Fermi level within 0.5 eV of the gap. At 300, 600 and 900 K it is still rising at one of those limits. At 300 and 600 K its coefficient is under 100 μV/K in size, so the carriers' own conduction of heat would leave a poor thermoelectric.", "The remaining notes are on the crystal's structure and ground state.", "In r²SCAN+rVV10, a gap as narrow as this crystal's is often half the real one, or less."]}, "run_times": {"this_property": ["r²SCAN single point, 2 runs (8 atoms): 9 s (75 k-points) and 14 s (200 k-points) on 4 vCPUs (AMD EPYC).", "r²SCAN single point with band energies, 3 runs (8 atoms, 147 k-points): from 8 s (bands at 3 k-points) to 40 s (bands at 70 k-points) on 4 vCPUs (AMD EPYC), summing to 61 s.", "r²SCAN+SOC single point with band energies, 5 runs (8 atoms, 5×5×5 k-mesh): from 14 s (bands at 5 k-points) to 36 s (bands at 66 k-points) on 16 vCPUs (AMD EPYC), summing to 1.8 min.", "r²SCAN+SOC single point with band energies (8 atoms, 5×5×5 k-mesh, bands at 4 k-points): 33 s on 4 vCPUs (AMD EPYC).", "Gaussian-process model of a hybrid's correction to the bands, 3 runs: 1 s each on 4 vCPUs (AMD EPYC), summing to 3 s.", "HSE06+SOC single point with band energies, 2 runs (8 atoms, 16 k-points, light settings): 2.1 min (bands at 14 k-points) and 3.6 min (bands at 18 k-points) on 16 vCPUs (AMD EPYC).", "BoltzTraP2, band interpolation and Boltzmann transport (8 atoms, 10 bands, 129 irreducible k-points): 7 s on 4 vCPUs (AMD EPYC).", "BoltzTraP2, band interpolation and search for valleys (8 atoms, 10 bands, 129 irreducible k-points): 5 s on 4 vCPUs (AMD EPYC).", "Together these used 2.2 vCPU-hours."]}}